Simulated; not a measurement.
{"formula": "Cd2OS", "space_group": "Cm", "property": "lattice thermal conductivity", "of": {"temperature_K": 600}, "method": {"name": "the phonons' Boltzmann equation with three-phonon, four-phonon and isotope scattering, and wave-like tunnelling between branches, on forces from r²SCAN", "program": "The DFT code, phono3py 4.13 and FourPhonon 1.3, with our own scripts for the force constants", "known_error": "In our tests near 300 K, some in PBEsol, crystals that were too anharmonic for this method or had imaginary modes came out at 0.3 to 4 times the measured value."}, "notes": ["The crystal is taken as perfectly ordered, and any mixing of its elements on one kind of site, as in a solid solution, would usually lower the conductivity, and greatly if their masses differ widely.", "An element's sites are numbered in the order in which the structure lists them.", "Wavevectors q are in the reciprocal axes of the conventional cell.", "The remaining notes are on the crystal's structure and ground state.", "The gap of an oxide of Zn, Cd, In or tetravalent Sn in r²SCAN is often half the real one."], "caution": "Some of these results are doubtful; see the notes after them.", "values": {"conductivity_W_per_m_K": null}, "structure": {"cell": {"a": 12.881, "b": 3.899, "c": 6.564, "beta": 102.65}, "sites": [["Cd", "2a", 0, 0, 0], ["Cd", "2a", 0.2127, 0, 0.697], ["Cd", "2a", 0.4479, 0, 0.4121], ["Cd", "2a", 0.7349, 0, 0.1439], ["O", "2a", 0.1714, 0, 0.003], ["O", "2a", 0.9079, 0, 0.2484], ["S", "2a", 0.4148, 0, 0.7768], ["S", "2a", 0.6493, 0, 0.4601]], "relaxed_in": "r²SCAN", "starting_structure": "a calculated one from the Alexandria database"}, "ground_state": {"method": "r²SCAN", "program": "dft", "energy_above_hull_meV_per_atom": 82, "magnetic_order": "none"}, "notes_on_the_results": {"notes": ["The conductivity isn't settled, since in displacements as large as thermal motion's at 600 K the cubic forces are 34.8% of the harmonic ones, and we trust force constants of the lattice at rest only up to 30%. Its phonons' widths are on average 4.2% of their frequencies. The fitted force constants give no imaginary phonon.", "The solution itself came to 1.80 W/(m K), as a mean over directions. That and the figures below may be far off, and count as no values. In our tests, crystals that were too anharmonic mostly came out at 0.4 to 0.9 times their measured conductivities, but CuI at 4 times. The force constants were fitted to the forces in 178 randomly displaced supercells, with Born charges found by perturbation theory with r²SCAN.", "By direction, the solution came to 1.64 W/(m K) along a, 2.14 along b and 1.66 along c, and its principal values are 1.57, 1.70 and 2.14. The lowest lies 32° from the normal to b and c.", "The heat capacity is 2.00 MJ/(m³ K). In displacements as large as classical thermal motion's, the cubic forces are 35% of the harmonic ones. The strongest bonds set that figure, which says little of a loosely held atom. Over all the modes, most of which carry little heat, the phonons' widths are on average 4.2% of their frequencies, and would be 2.5% without four-phonon scattering. Four-phonon collisions make 30% of the scattering of those that carry the heat.", "Half of the heat is carried by phonons below 42 cm⁻¹, and nine tenths below 119, in a spectrum that reaches 467 and whose widest gap runs from 176 to 233. Half is carried by free paths of over 8.2 nm, in modes that hold 2.5% of the heat capacity. Half is carried by phonons that are faster than 1.7 km/s, and half by those that live longer than 5.3 ps. These medians follow whichever modes still carry the heat, so more scattering can raise them.", "By frequency, in steps of 20 cm⁻¹ from zero, the shares of the heat are 19, 30, 18, 13, 6, 5, 4 and 2%, with 4% above 160. By branch, counted from the lowest at each wavevector, the first 6 carry 17, 27, 11, 6, 9 and 6%, and the other 18 together 24%.", "These are the 8 modes with the largest shares of the heat on this mesh of 1,350 wavevectors, each with its number of equivalent wavevectors, its frequency, speed and lifetime, and their joint share: branch 2 at q = (1/5, 0, −1/9), ×2, 13 cm⁻¹, 3.3 km/s, 48 ps, 2.2%; branch 2 at q = (0, 1/15, 1/9), ×4, 16 cm⁻¹, 3.0 km/s, 29 ps, 2.0%; branch 2 at q = (0, 1/15, 0), ×2, 13 cm⁻¹, 2.3 km/s, 78 ps, 1.9%; branch 2 at q = (1/5, 1/15, 0), ×4, 17 cm⁻¹, 2.6 km/s, 33 ps, 1.7%; branch 3 at q = (0, 0, 1/9), ×2, 21 cm⁻¹, 3.9 km/s, 24 ps, 1.7%; branch 3 at q = (1/5, 0, 0), ×2, 24 cm⁻¹, 4.1 km/s, 19 ps, 1.3%; branch 1 at q = (0, 0, 1/9), ×2, 10 cm⁻¹, 1.8 km/s, 93 ps, 1.3%; branch 2 at q = (1/5, 1/15, −1/9), ×4, 17 cm⁻¹, 2.3 km/s, 29 ps, 1.1%. The modes nearest Γ also stand for the longer waves that the mesh misses, so their shares, and those of the lowest frequencies, depend on the mesh. The four-phonon rates are sampled at random, so the lifetime and share of a mode that is scattered mostly that way can be far off.", "It would be 46% higher without four-phonon scattering, 1% higher with one isotope of each element, and 3% lower by relaxation times, which treat every collision as resisting the flow. Tunnelling between modes gives 10% of it, or 0.19 W/(m K), which is left out of the shares of the heat above. Our own correction for the longest sound waves, which phono3py's mesh samples poorly, gives 8% of the conductivity. In grains of 100 nm, whose walls scatter every phonon, it is 1.50 W/(m K), or 83% as much. Of the heat in those grains, tunnelling aside, half is carried below 50 cm⁻¹ and nine tenths below 128, and the lowest three branches carry 48%. With the bulk crystal's tunnelling, the conductivity within such a grain is 1.31 W/(m K) along a, 1.89 along b and 1.35 along c. Tunnelling isn't calculated again for the mean values without four-phonon scattering, with one isotope of each element and in grains, but is held at 0.19 W/(m K).", "By the fitted force constants, the lowest optical mode at Γ is 36 cm⁻¹, moving the atoms mostly along c, with 86% of its kinetic energy on Cd (26% on Cd4 and 22% on Cd3) and 11% on S; and the lowest mode of the waves that double the cell, at the zone-boundary point q = (1, 0, 0), is 21 cm⁻¹, with 84% of its kinetic energy on Cd (31% on Cd1 and 24% on Cd2) and 13% on S. Under 40 cm⁻¹ the fit can be off by tens of cm⁻¹, and can hide a weak instability.", "At 600 K its phonons are strongly damped. Heat then also shifts their frequencies, which is left out, and can change the value by a third or more.", "A separate calculation of its harmonic spectrum, by frozen waves, found no imaginary mode at its own wavevectors.", "The remaining notes are on the crystal's structure and ground state.", "Another structure of this formula, one from Alexandria in space group I-42d, lies 10 meV per atom below the crystal."]}, "run_times": {"this_property": ["Drawing of randomly displaced supercells: 2 s on 4 vCPUs (AMD EPYC).", "r²SCAN single point, 84 runs: from 10 s (40 atoms, 9 k-points) to 29 s (40 atoms, 32 k-points) on 16 vCPUs (AMD EPYC), summing to 21 min.", "r²SCAN single point, 98 runs: from 17 s (24 atoms, 12 k-points) to 42 s (40 atoms, 2×2×2 k-mesh) on 4 vCPUs (AMD EPYC), summing to 45 min.", "r²SCAN DFPT permittivity and Born charges with their ground state (8 atoms, 240 k-points, further k-points of its own for the field's response): 1.9 min on 16 vCPUs (AMD EPYC).", "phono3py and FourPhonon, phonon Boltzmann transport with three-phonon scattering and randomly sampled four-phonon processes, after a fit of force constants to given forces (8 atoms, 1,350 three-phonon q-points): 5.1 min on 16 vCPUs (Intel Xeon).", "Together these used 10 vCPU-hours."]}}